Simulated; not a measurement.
{"material": "amorphous SiO₂/largely crystalline HfO₂ with an oxide layer of 50% Po and 50% Ti", "family": "dipole layers between amorphous silica and largely crystalline hafnia", "design": {"dopant": "Po", "codopant": "Ti", "share": 50}, "added_cations_1e14_per_cm2": {"Po": 3.63, "Ti": 3.63}, "method": "Learned potentials made this structure. NEP89 quenched the two films, and PET-MAD relaxed them, and then, with every mass set to 25 u, melted the middle of the stack at 5000 K, held it at 3200 K for 4.5 ps, cooled it to 1400 K in 9 ps and then to 100 K, and relaxed it. r²SCAN at 500 eV (PAW, Γ point, dipole correction) then relaxed it for up to 12 steps, towards 0.12 eV/Å. Atoms tagged 0 stayed where the potentials put them, and those tagged 2 moved as one body. The undoped stacks' and crystalline oxides' values were calculated beforehand in the DFT code, with the same PAW files. A threshold shift is the vacuum step of a blank, which is the same stack with a layer of HfO₂, less this stack's.", "check_against_measurements": "This method missed its check: for six elements, differences between mean shifts were 0.32 V off, where 0.25 was allowed and predicting no change gives 0.44. That supports a large change's direction, and not its size. The other quantities are unchecked. No measured shift was compared for Po. Measured with Ti alone, in other stacks: about +0.25 V for 1 nm of its oxide (Maeng et al., Applied Physics Letters 96, 082905, 2010).", "limits": "There is no silicon channel, gate metal or fixed charge, and the layer was put at the interface by hand. The potentials have no explicit long-range electrostatics. PET-MAD's energies favour large dipoles more than r²SCAN's do, so it probably exaggerates differences between layers. The slab's free faces can set its gap. The melt's height is fixed by an assumed volume for each oxide, which the added thickness mostly repeats.", "note": "This is one small glass. Its step scatters from glass to glass by 0.6 to 1.2 V, depending on the layer, so only the mean of many is a prediction. A state's shares are as the DFT code divides it among the atoms, and another division would give other shares.", "zero_of_the_shifts": "The blank only adds HfO₂ to HfO₂, which should shift nothing, yet its vacuum step lies 0.26 ± 0.05 V from that of the stack with no layer, for an unknown cause. So the zero of these shifts is unsure by about that much, and those from the blank were mostly more negative than the measured ones.", "threshold_shift_of_all_cells_V": {"mean": -0.823, "standard_error": 0.069, "cells": 125, "mean_from_the_stack_with_no_layer": -0.55}, "r2SCAN": {"vacuum_step_hafnia_less_silica_eV": -0.712, "slab_gap_eV": 2.613, "highest_filled_state_shares": {"O": 0.95, "Si": 0.0, "Hf": 0.05, "Ti": 0.0, "Po": 0.0}, "lowest_empty_state_shares": {"O": 0.39, "Si": 0.01, "Hf": 0.01, "Ti": 0.17, "Po": 0.42}, "threshold_shift_V": -1.143, "largest_force_left_eV_per_angstrom": 0.415, "dopants": {"Po": {"effective_coordination_number": 3.54, "oxygen_bond_angstrom": 2.064, "share_of_its_oxygens_on_Si": 0.42, "share_of_its_oxygens_on_Hf": 0.25}, "Ti": {"effective_coordination_number": 4.6, "oxygen_bond_angstrom": 1.894, "share_of_its_oxygens_on_Si": 0.31, "share_of_its_oxygens_on_Hf": 0.44}}, "Si_O_Si_bridges": 42, "oxygens_on_one_Si": 12, "O_O_bonds": 0}, "structure_from_the_learned_potentials": {"cell_angstrom": [10.5, 10.5, 29.0], "elements": "O O O O O O O O O O Si O O Si O Si O Si Si Si O O Si O Si Si O O O O O O O O O Si Si Si Si O O O O Si Si Si Si O O O O O O Si O Si Si Si O Si Si O O O Si O O O O O O O Hf O O Hf O O O Hf Hf O Hf O Hf Hf Hf Hf O Hf O O Hf O O O Hf Hf Hf O O O O O O O O O O O O Hf Hf O Hf Hf O O O Hf O O Hf O O O O O Hf O O O O O O Hf O O Hf O O O O Hf Ti O O O Ti O O Po O O O Ti Po Po O O O O O O O O Po Ti", "tags": "000000101001100110010111001110000001011111110011010100101011101010111111111211222211112211212122112222211112221211221211111121212122122122112222111111111111111111111111", "positions_angstrom": [[5.554, 1.892, 6.106], [6.562, 4.452, 5.598], [10.26, 9.547, 7.543], [0.335, 1.472, 8.662], [4.855, 10.169, 7.47], [3.696, 0.195, 5.13], [1.018, 5.492, 12.745], [0.95, 10.071, 5.216], [10.479, 8.009, 11.982], [6.982, 8.707, 7.571], [5.445, 3.518, 6.4], [3.736, 7.662, 13.538], [4.862, 2.915, 16.368], [2.313, 3.588, 6.034], [0.058, 5.784, 7.809], [3.349, 7.121, 9.215], [9.692, 3.956, 11.644], [0.138, 5.9, 6.194], [1.889, 1.726, 8.266], [4.4, 7.134, 12.154], [4.656, 7.613, 8.375], [1.841, 7.682, 8.779], [4.078, 7.2, 15.071], [8.078, 3.876, 9.526], [2.177, 0.62, 5.59], [10.296, 10.442, 8.872], [4.739, 5.562, 12.284], [1.502, 9.952, 12.863], [8.023, 1.931, 11.28], [8.821, 9.131, 5.512], [3.919, 3.954, 5.942], [5.776, 3.847, 7.99], [0.394, 7.495, 5.844], [2.238, 0.575, 7.198], [6.264, 9.827, 5.33], [5.875, 9.46, 11.425], [7.304, 8.705, 5.958], [10.19, 2.909, 15.655], [1.215, 6.144, 8.892], [10.238, 4.479, 15.021], [8.803, 0.093, 9.518], [6.024, 5.458, 9.945], [3.526, 7.411, 10.813], [3.108, 2.647, 10.901], [7.601, 5.665, 6.04], [6.919, 4.729, 8.794], [8.486, 0.42, 11.085], [4.884, 10.309, 12.34], [7.612, 5.646, 7.662], [2.804, 5.573, 8.921], [9.173, 5.46, 5.593], [9.747, 0.139, 12.038], [2.057, 3.175, 7.581], [10.387, 9.056, 6.0], [0.692, 9.775, 10.109], [5.102, 0.3, 5.986], [5.545, 4.602, 11.272], [5.566, 8.991, 8.336], [1.824, 3.638, 10.994], [0.424, 9.559, 11.718], [8.238, 3.501, 11.101], [7.103, 7.134, 5.503], [6.993, 4.174, 11.909], [1.957, 2.213, 5.167], [0.667, 4.648, 11.415], [1.336, 4.87, 5.684], [5.635, 9.539, 9.835], [4.549, 3.418, 10.8], [3.112, 1.798, 12.254], [0.449, 5.724, 10.23], [2.859, 1.733, 9.568], [5.808, 7.923, 11.95], [4.866, 2.81, 18.406], [1.29, 4.416, 20.011], [8.375, 6.937, 20.2], [1.335, 7.129, 22.338], [10.405, 6.719, 18.071], [10.11, 1.514, 18.374], [8.335, 5.764, 23.814], [10.085, 4.464, 23.443], [4.838, 1.88, 22.341], [4.838, 5.761, 23.81], [9.992, 5.48, 19.73], [8.314, 1.541, 20.221], [1.219, 2.911, 18.573], [8.442, 8.015, 18.401], [6.583, 9.713, 23.44], [6.588, 4.468, 23.441], [4.101, 8.412, 16.169], [6.553, 0.08, 19.714], [6.584, 8.24, 22.048], [4.917, 4.294, 19.911], [1.334, 1.878, 22.342], [1.233, 6.922, 20.273], [1.334, 8.569, 23.863], [8.333, 0.511, 23.818], [4.634, 8.02, 18.416], [10.022, 0.132, 19.76], [10.083, 9.715, 23.441], [3.086, 2.99, 22.057], [10.085, 2.99, 22.055], [8.332, 8.57, 23.86], [4.839, 3.32, 23.867], [5.748, 6.851, 15.028], [1.326, 9.621, 20.047], [10.079, 9.199, 18.182], [4.859, 6.86, 20.147], [4.832, 0.511, 23.813], [10.085, 8.24, 22.051], [3.085, 8.242, 22.051], [8.777, 2.701, 16.426], [8.335, 7.128, 22.336], [3.118, 5.354, 19.751], [7.981, 5.956, 18.098], [4.834, 7.129, 22.336], [3.086, 4.464, 23.443], [5.473, 6.242, 17.717], [1.336, 5.76, 23.811], [4.785, 9.53, 19.891], [6.618, 5.411, 19.675], [1.636, 9.861, 15.855], [8.262, 4.25, 20.09], [1.307, 8.128, 18.672], [3.148, 5.927, 15.413], [8.336, 3.321, 23.868], [7.911, 7.461, 16.33], [10.082, 5.712, 21.855], [6.644, 3.959, 18.047], [8.335, 1.878, 22.343], [4.766, 1.578, 20.146], [1.334, 3.318, 23.87], [3.078, 0.462, 21.856], [10.034, 4.034, 18.322], [3.085, 5.713, 21.857], [10.081, 0.462, 21.858], [3.106, 0.226, 19.725], [4.835, 8.569, 23.864], [6.582, 0.463, 21.857], [8.37, 2.786, 18.553], [1.521, 1.641, 20.155], [1.332, 0.51, 23.815], [6.587, 5.713, 21.853], [6.588, 2.991, 22.054], [3.084, 9.716, 23.441], [3.365, 10.455, 16.314], [6.541, 8.883, 18.167], [5.461, 2.428, 13.589], [10.398, 1.687, 14.595], [1.215, 0.401, 14.429], [6.622, 1.43, 18.228], [2.78, 1.212, 14.8], [6.925, 8.647, 15.025], [1.093, 3.017, 16.502], [8.287, 9.538, 19.878], [2.984, 9.305, 18.144], [4.267, 1.093, 13.506], [1.2, 5.548, 16.163], [9.861, 6.637, 13.374], [8.37, 8.307, 13.751], [7.366, 9.955, 11.67], [2.871, 6.752, 18.291], [0.463, 7.129, 15.016], [3.381, 1.192, 17.858], [6.928, 4.464, 15.302], [3.051, 3.833, 18.323], [4.903, 0.215, 15.25], [6.502, 2.47, 15.384], [6.828, 5.707, 16.659]]}, "structure_after_r2SCAN": {"cell_angstrom": [10.5, 10.5, 29.0], "elements": "O O O O O O O O O O Si O O Si O Si O Si Si Si O O Si O Si Si O O O O O O O O O Si Si Si Si O O O O Si Si Si Si O O O O O O Si O Si Si Si O Si Si O O O Si O O O O O O O Hf O O Hf O O O Hf Hf O Hf O Hf Hf Hf Hf O Hf O O Hf O O O Hf Hf Hf O O O O O O O O O O O O Hf Hf O Hf Hf O O O Hf O O Hf O O O O O Hf O O O O O O Hf O O Hf O O O O Hf Ti O O O Ti O O Po O O O Ti Po Po O O O O O O O O Po Ti", "tags": "000000101001100110010111001110000001011111110011010100101011101010111111111211222211112211212122112222211112221211221211111121212122122122112222111111111111111111111111", "positions_angstrom": [[5.554, 1.892, 6.106], [6.562, 4.452, 5.598], [10.26, 9.547, 7.543], [0.335, 1.472, 8.662], [4.855, 10.169, 7.47], [3.696, 0.195, 5.13], [1.102, 5.379, 12.72], [0.95, 10.071, 5.216], [10.621, 7.967, 11.95], [6.982, 8.707, 7.571], [5.445, 3.518, 6.4], [3.672, 7.654, 13.499], [4.857, 3.032, 16.212], [2.313, 3.588, 6.034], [0.058, 5.784, 7.809], [3.345, 7.126, 9.198], [9.691, 4.013, 11.607], [0.138, 5.9, 6.194], [1.889, 1.726, 8.266], [4.388, 7.145, 12.142], [4.656, 7.613, 8.375], [1.839, 7.696, 8.772], [4.091, 7.226, 15.026], [8.062, 3.838, 9.505], [2.177, 0.62, 5.59], [10.296, 10.442, 8.872], [4.769, 5.583, 12.264], [1.576, 9.965, 12.796], [8.154, 1.927, 11.308], [8.821, 9.131, 5.512], [3.919, 3.954, 5.942], [5.776, 3.847, 7.99], [0.394, 7.495, 5.844], [2.238, 0.575, 7.198], [6.264, 9.827, 5.33], [5.845, 9.509, 11.425], [7.304, 8.705, 5.958], [10.111, 2.83, 15.531], [1.216, 6.159, 8.884], [10.104, 4.375, 14.922], [8.81, 0.048, 9.551], [6.044, 5.467, 9.948], [3.544, 7.417, 10.789], [3.098, 2.652, 10.845], [7.601, 5.665, 6.04], [6.919, 4.729, 8.794], [8.51, 0.389, 11.117], [4.781, 10.346, 12.254], [7.612, 5.646, 7.662], [2.801, 5.583, 8.905], [9.173, 5.46, 5.593], [9.762, 0.014, 12.039], [2.057, 3.175, 7.581], [10.387, 9.056, 6.0], [0.734, 9.784, 10.075], [5.102, 0.3, 5.986], [5.549, 4.596, 11.261], [5.566, 8.991, 8.336], [1.786, 3.605, 10.817], [0.495, 9.519, 11.675], [8.255, 3.495, 11.081], [7.103, 7.134, 5.503], [6.994, 4.141, 11.885], [1.957, 2.213, 5.167], [0.7, 4.623, 11.362], [1.336, 4.87, 5.684], [5.691, 9.525, 9.831], [4.533, 3.437, 10.773], [3.023, 1.868, 12.229], [0.466, 5.764, 10.239], [2.897, 1.696, 9.537], [5.788, 7.987, 12.015], [4.846, 2.863, 18.234], [1.254, 4.435, 19.852], [8.262, 6.962, 20.031], [1.283, 7.155, 22.188], [10.837, 6.474, 17.651], [10.071, 1.456, 18.29], [8.283, 5.79, 23.664], [10.034, 4.49, 23.293], [4.786, 1.906, 22.191], [4.786, 5.787, 23.66], [9.975, 5.49, 19.528], [8.236, 1.552, 20.074], [1.192, 2.892, 18.44], [8.242, 8.114, 18.283], [6.532, 9.739, 23.29], [6.536, 4.494, 23.291], [4.179, 8.468, 16.078], [6.486, 0.176, 19.584], [6.532, 8.266, 21.898], [4.919, 4.328, 19.724], [1.282, 1.904, 22.192], [1.069, 6.971, 20.072], [1.282, 8.595, 23.713], [8.281, 0.537, 23.668], [4.645, 8.085, 18.354], [9.978, 0.07, 19.658], [10.031, 9.741, 23.291], [3.034, 3.016, 21.907], [10.034, 3.016, 21.905], [8.28, 8.596, 23.71], [4.787, 3.346, 23.718], [5.737, 6.842, 14.878], [1.3, 9.627, 19.855], [10.0, 9.02, 18.101], [4.872, 6.882, 20.042], [4.78, 0.537, 23.663], [10.034, 8.266, 21.901], [3.033, 8.267, 21.901], [8.707, 2.57, 16.319], [8.283, 7.154, 22.186], [3.109, 5.346, 19.627], [8.262, 5.989, 17.911], [4.782, 7.155, 22.186], [3.034, 4.49, 23.293], [5.719, 6.414, 17.702], [1.284, 5.786, 23.662], [4.734, 9.566, 19.817], [6.628, 5.462, 19.555], [1.624, 9.853, 15.763], [8.255, 4.274, 19.938], [1.336, 8.111, 18.459], [3.202, 5.996, 15.494], [8.284, 3.347, 23.718], [7.845, 7.604, 16.225], [10.031, 5.738, 21.706], [6.686, 4.064, 17.866], [8.284, 1.904, 22.193], [4.732, 1.622, 19.983], [1.283, 3.344, 23.721], [3.026, 0.488, 21.707], [10.009, 3.992, 18.177], [3.033, 5.739, 21.707], [10.029, 0.488, 21.708], [3.062, 0.252, 19.6], [4.783, 8.595, 23.714], [6.53, 0.489, 21.707], [8.349, 2.777, 18.425], [1.507, 1.661, 20.021], [1.28, 0.536, 23.665], [6.535, 5.738, 21.703], [6.536, 3.017, 21.904], [3.032, 9.742, 23.291], [3.362, 10.476, 16.216], [6.462, 9.103, 18.033], [5.441, 2.458, 13.467], [10.31, 1.602, 14.466], [1.216, 0.412, 14.341], [6.568, 1.52, 18.061], [2.744, 1.269, 14.742], [6.87, 8.585, 14.761], [1.004, 2.867, 16.391], [8.207, 9.57, 19.778], [2.977, 9.339, 18.006], [4.229, 1.146, 13.438], [1.195, 5.427, 15.978], [9.914, 6.562, 13.257], [8.347, 8.114, 13.598], [7.31, 10.048, 11.751], [2.973, 6.798, 18.259], [0.448, 7.053, 14.88], [3.366, 1.231, 17.712], [7.025, 4.528, 15.176], [3.01, 3.862, 18.167], [4.883, 0.288, 15.139], [6.494, 2.574, 15.247], [6.987, 5.717, 16.585]]}, "run_times": ["melt and quench of 2 cells with the learned potential PET-MAD, 64 runs (168 atoms): 2,137 to 4,847 s each on 4 vCPUs (AMD EPYC, Intel Xeon).", "r²SCAN relaxation, 127 runs (168 atoms): 443 to 2,405 s each on 16 vCPUs (AMD EPYC, Intel Xeon).", "HSE06 single point, 4 runs (168 atoms): 873 to 1,854 s each on 16 vCPUs (AMD EPYC, Intel Xeon)."]}